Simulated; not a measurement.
{"formula": "Ti2Pd2GaSb", "space_group": "I-42d", "property": "infrared spectrum", "method": {"name": "r²SCAN, from the harmonic vibrations at Γ and the Born charges", "program": "dft", "known_error": "In our tests of r²SCAN on 200 measured infrared and Raman lines of 41 crystals, half of the frequencies were within 1.6% and nine in ten within 7%, soft ones worst, but no intensity was compared with a measurement."}, "notes": ["By symmetry, the optical modes are 2A1 + 4B1, seen in Raman spectra alone; 4B2 + 10E, seen in both Raman and infrared spectra; and 3A2, seen in neither.", "Only a few kinds of bond are examined in naming a mode's motion, so it may also stretch others.", "The lines are at their harmonic, transverse frequencies. Stability away from Γ wasn't calculated. Intensities are areas, averaged over directions and for a mole of the formula as it's written. A relative one has the largest as 100, and is null where symmetry forbids the line. Brackets give the direction of the field that is absorbed. Only the main shares of the kinetic energy are given.", "The values leave out spin–orbit coupling.", "The remaining notes are on the crystal's structure and ground state.", "In an intermetallic compound, boride, carbide or silicide of a transition metal, the gap in r²SCAN can be too wide as well as too narrow."], "values": {"infrared_active_lines": 14, "strongest_line_cm-1": 221, "its_intensity_km_per_mol": 783, "total_intensity_km_per_mol": 1775, "highest_polar_longitudinal_frequency_cm-1": 272, "lines": [{"frequency_cm-1": 104, "symmetry": "E (⊥ c)", "relative_intensity": 0, "raman_active": true, "kinetic_energy": "Sb 48%, Pd 47%"}, {"frequency_cm-1": 110, "symmetry": "B1", "relative_intensity": null, "raman_active": true, "kinetic_energy": "Sb 53%, Pd 39%"}, {"frequency_cm-1": 111, "symmetry": "E (⊥ c)", "relative_intensity": 0, "raman_active": true, "kinetic_energy": "Pd 59%, Ga 28%"}, {"frequency_cm-1": 114, "symmetry": "B2 (∥ c)", "relative_intensity": 1, "raman_active": true, "kinetic_energy": "Pd 49%, Sb 32%, Ga 19%"}, {"frequency_cm-1": 140, "symmetry": "E (⊥ c)", "relative_intensity": 0, "raman_active": true, "kinetic_energy": "Ga 49%, Sb 26%, Ti 19%"}, {"frequency_cm-1": 147, "symmetry": "B1", "relative_intensity": null, "raman_active": true, "kinetic_energy": "Ga 62%, Ti 20%"}, {"frequency_cm-1": 158, "symmetry": "A2", "relative_intensity": null, "raman_active": false, "kinetic_energy": "Pd 97%"}, {"frequency_cm-1": 159, "symmetry": "A1", "relative_intensity": null, "raman_active": true, "kinetic_energy": "Pd 95%"}, {"frequency_cm-1": 163, "symmetry": "E (⊥ c)", "relative_intensity": 0, "raman_active": true, "kinetic_energy": "Ti 44%, Ga 29%, Pd 22%"}, {"frequency_cm-1": 176, "symmetry": "E (⊥ c)", "relative_intensity": 0, "raman_active": true, "kinetic_energy": "Pd 34%, Sb 31%, Ti 28%", "motion": "stretches Pd–Sb"}, {"frequency_cm-1": 176, "symmetry": "A2", "relative_intensity": null, "raman_active": false, "kinetic_energy": "Pd 95%"}, {"frequency_cm-1": 190, "symmetry": "E (⊥ c)", "relative_intensity": 5, "raman_active": true, "kinetic_energy": "Ga 45%, Pd 21%, Sb 19%"}, {"frequency_cm-1": 194, "symmetry": "B2 (∥ c)", "relative_intensity": 3, "raman_active": true, "kinetic_energy": "Ga 41%, Pd 26%, Sb 22%", "motion": "stretches Pd–Sb"}, {"frequency_cm-1": 201, "symmetry": "B2 (∥ c)", "relative_intensity": 13, "raman_active": true, "kinetic_energy": "Pd 47%, Ga 23%, Sb 19%"}, {"frequency_cm-1": 205, "symmetry": "B1", "relative_intensity": null, "raman_active": true, "kinetic_energy": "Pd 52%, Sb 29%, Ga 17%", "motion": "stretches Pd–Sb"}, {"frequency_cm-1": 221, "symmetry": "E (⊥ c)", "relative_intensity": 100, "raman_active": true, "kinetic_energy": "Ti 63%, Pd 30%"}, {"frequency_cm-1": 229, "symmetry": "E (⊥ c)", "relative_intensity": 4, "raman_active": true, "kinetic_energy": "Ti 55%, Pd 20%, Ga 17%"}, {"frequency_cm-1": 232, "symmetry": "B2 (∥ c)", "relative_intensity": 58, "raman_active": true, "kinetic_energy": "Ti 58%, Pd 36%"}, {"frequency_cm-1": 234, "symmetry": "A1", "relative_intensity": null, "raman_active": true, "kinetic_energy": "Ti 95%"}, {"frequency_cm-1": 235, "symmetry": "A2", "relative_intensity": null, "raman_active": false, "kinetic_energy": "Ti 92%"}, {"frequency_cm-1": 249, "symmetry": "B1", "relative_intensity": null, "raman_active": true, "kinetic_energy": "Ti 75%, Ga 17%"}, {"frequency_cm-1": 262, "symmetry": "E (⊥ c)", "relative_intensity": 36, "raman_active": true, "kinetic_energy": "Ti 79%"}, {"frequency_cm-1": 263, "symmetry": "E (⊥ c)", "relative_intensity": 6, "raman_active": true, "kinetic_energy": "Ti 75%"}]}, "structure": {"cell": {"a": 6.068, "c": 12.092}, "sites": [["Ti", "8c", 0, 0, 0.2438], ["Pd", "8d", 0.242, 0.25, 0.125], ["Ga", "4a", 0, 0, 0], ["Sb", "4b", 0, 0, 0.5]], "relaxed_in": "r²SCAN", "starting_structure": "a calculated one from the Open Quantum Materials Database"}, "ground_state": {"method": "r²SCAN", "program": "dft", "energy_above_hull_meV_per_atom": 8, "magnetic_order": "none"}, "notes_on_the_results": {"notes": ["The Born charges, as means over directions and each element's atoms, are 2.76 for Ti, −3.70 for Pd, 0.95 for Ga and 0.93 for Sb. A line's dipole needn't follow from the mean Born charges, since their principal values run from 2.23 to 3.30 for Ti."]}, "run_times": {"this_property": ["r²SCAN DFPT Γ-point phonons, permittivity and Born charges with their ground state (12 atoms, 200 k-points, further k-points of its own for the field's response): 2.3 min on 16 vCPUs (Intel Xeon)."]}}